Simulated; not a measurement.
{"formula": "Sc12Co6Ge", "space_group": "Im-3", "property": "magnetic ordering temperature, exchange couplings and magnons", "method": {"name": "r²SCAN linear response, with a classical Monte Carlo", "program": "The DFT code and UppASD 6.0.2"}, "notes": ["The spins are turned slightly, with all the electrons free to relax, and the energy is mapped on E = −Σ J e·e over pairs of unit vectors, so a positive J favours parallel spins.", "The Curie–Weiss temperature is much rougher than an ordering temperature, and can have the wrong sign where couplings compete.", "A coupling's neighbours are the number of such pairs that an atom of its first site has, on average.", "The remaining notes are on the crystal's structure and ground state.", "r²SCAN puts the magnetic metals Cr, Fe and Co too low in energy beside many of their compounds, so one that has been made can seem unstable, most of all where that element is among its competing phases.", "r²SCAN can give a metal moments that are too large, or that the real one lacks, and can choose the wrong order."], "caution": "Some of these results are doubtful; see the notes after them.", "structure": {"cell": {"a": 8.91}, "sites": [["Sc", "24g", 0, 0.197, 0.2939], ["Co", "12e", 0.1196, 0, 0.5], ["Ge", "2a", 0, 0, 0]], "relaxed_in": "r²SCAN", "starting_structure": "a calculated one from the Alexandria database"}, "values": {"curie_temperature_K": 167, "mean_field_temperature_K": 228, "curie_weiss_temperature_K": 228, "model_keeps_the_order": true, "magnon_bandwidth_meV": 277, "mean_spins_by_hirshfeld_partitioning_μB": {"Co": 0.62}, "chief_couplings": [{"pair": "Co–Co", "distance_Å": 2.13, "neighbours": 1, "J_meV": 22.8}, {"pair": "Co–Co", "distance_Å": 3.55, "neighbours": 4, "J_meV": 2.8}, {"pair": "Co–Co", "distance_Å": 5.62, "neighbours": 4, "J_meV": 2.9}, {"pair": "Co–Co", "distance_Å": 5.7, "neighbours": 8, "J_meV": 1.1}, {"pair": "Co–Co", "distance_Å": 6.71, "neighbours": 4, "J_meV": -1.1}, {"pair": "Co–Co", "distance_Å": 8.91, "neighbours": 2, "J_meV": 1.5}, {"pair": "Co–Co", "distance_Å": 8.91, "neighbours": 2, "J_meV": 0.9}, {"pair": "Co–Co", "distance_Å": 8.91, "neighbours": 2, "J_meV": 0.4}]}, "ground_state": {"method": "r²SCAN", "program": "dft", "energy_above_hull_meV_per_atom": 63, "magnetic_order": "ferrimagnetic"}, "notes_on_the_results": {"notes": ["In this calculation it is a metal. The moment on Sc (0.27 μB) counts as induced, and not as a spin. Induced moments are by Hirshfeld's partitioning. The spins of Co are given the atoms' own moments, by Hirshfeld's partitioning, since the DFT code's figure for the moment that turns with each is much smaller, or of the other sign. The magnons depend on that choice, and are rough.", "All of one atom's couplings add up to: Co +59.0 meV. The model fades them out between 12 and 24 Å, and each sum is of the faded ones, though the chief couplings are given whole.", "In the model this order is stable against every small turn, so no spiral, canting or other order lies lower.", "Moments this small change their size as they turn, which the model leaves out, so the temperatures may be wrong by a factor of two or more.", "The magnons are from linear spin-wave theory without anisotropy, and the stiffness D of ħω = Dq² is 5790 meV Å². That is an exchange stiffness A of 3.2 pJ/m. The stiffness is for the crystal's own net moment, which is 0.13 times the sum of the model's spins. With the two so far apart, neither stiffness is given as a value. The higher magnons would be broadened by the electrons' spin flips. The model holds these small moments at a fixed size, so its magnons may be far off.", "The response is on a k-mesh of 256 points, with a smearing of 0.1 eV.", "A metal's distant couplings converge slowly. In our test on 142 metals of up to 16 atoms, by the force theorem, a k-mesh 1.5 times as fine, with the couplings faded out by 36 Å, changed the mean-field temperature by a median 1%. It changed those stiffnesses and magnon speeds that we would give as values by a median 3%, and one in ten by over 14%, and it reversed the order's stability against small turns in 9 of the metals."]}, "run_times": {"this_property": ["r²SCAN single point (19 atoms, 4×4×4 k-mesh, spin-polarised, light settings): 27 s on 4 vCPUs (Intel Xeon).", "r²SCAN single point with exchange couplings (19 atoms, 256 k-points, spin-polarised): 7.5 min on 16 vCPUs (Intel Xeon).", "UppASD, classical Heisenberg Monte Carlo temperature scan with the model's ground state and spin waves (6 spins and 2,991 couplings per cell, supercells of some thousands of spins): 6.7 min on 2 vCPUs (AMD EPYC).", "Together these used 2.2 vCPU-hours."]}}